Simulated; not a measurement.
{"formula": "RbKMo2N4", "space_group": "I-4", "property": "relaxed structure and formation energy", "method": {"name": "r²SCAN", "program": "dft", "known_error": "On compounds other than oxides and halides in our tests, it missed measured formation enthalpies by 0.06 eV per atom and volumes by 1.6% on average. Its competing phases and elements may have used any of our builds. Put on one zero, their energies agreed within 0.13 meV per atom in nine of ten, but about one magnetic run in fifty ended in another state."}, "notes": ["The hull is built from a list of measured and predicted phases of these elements, in the same method. Most of those were relaxed by a learned potential and then loosely by DFT, which in a few left the potential's cell as it was.", "In our tests the cohesive energies of 22 transition metals missed by 0.4 eV per atom on average, and a compound carries its elements' errors in proportion.", "The states at the Fermi level are averaged over about 0.1 eV.", "A label such as Mo1 counts that element's sites, in the structure's order.", "The formation energy is relative to bcc Rb, bcc K, bcc Mo and N₂ molecules.", "Our list of phases has no other structure of this formula, so none was compared."], "values": {"formation_energy_eV_per_atom": -0.534, "energy_above_hull_meV_per_atom": 42, "cohesive_energy_eV_per_atom": 4.54, "band_gap_eV": 0.0, "states_at_fermi_level_per_eV_per_atom": 0.41, "unenhanced_sommerfeld_coefficient_mJ_per_K2_per_mol_of_atoms": 0.96, "density_g_per_cm3": 4.16, "volume_Å3_per_atom": 18.58, "magnetic_order": "none", "dimensions_of_bonding": 3, "is_polar": false, "nearest_neighbours_Å": {"Mo–N": 1.88, "K–N": 3.05, "Rb–N": 3.07}, "neighbours": {"Rb": "8 N (4 at 3.07 and 4 at 3.56 Å) [4 more N at 3.89 Å]", "K": "8 N (4 at 3.05 and 4 at 3.58 Å) [4 more N at 3.87 Å]", "Mo1": "4 N at 1.88 Å [MoN₄ tetrahedron]", "Mo2": "4 N at 1.88 Å [MoN₄ tetrahedron]", "N": "2 Mo at 1.88 Å (150° apart), 2 K at 3.05 and 3.58 Å and 2 Rb at 3.07 and 3.56 Å"}, "shortest_distances_of_other_pairs_Å": {"Rb–K": 3.64, "Rb–Mo": 3.64, "K–Mo": 3.64, "Mo–Mo": 3.64}, "lowest_mixture_of_other_formulas": [{"formula": "K10Mo6N15", "space_group": "R-3c", "share_of_atoms": 0.388, "formation_energy_eV_per_atom": -0.576, "structure_is_by_analogy": true}, {"formula": "Rb10Mo6N15", "space_group": "R-3c", "share_of_atoms": 0.388, "formation_energy_eV_per_atom": -0.574, "structure_is_by_analogy": true}, {"formula": "Mo5N6", "space_group": "P6_3/mcm", "share_of_atoms": 0.22, "formation_energy_eV_per_atom": -0.595, "structure_is_by_analogy": true}, {"formula": "N2", "space_group": "Pa-3", "share_of_atoms": 0.005, "formation_energy_eV_per_atom": -0.016, "structure_is_from": "the Materials Project"}], "energy_above_that_mixture_meV_per_atom": 42}, "structure": {"cell": {"a": 5.888, "c": 8.576}, "sites": [["Rb", "2a", 0, 0, 0], ["K", "2c", 0, 0.5, 0.25], ["Mo", "2b", 0, 0, 0.5], ["Mo", "2d", 0, 0.5, 0.75], ["N", "8g", 0.082, 0.2485, 0.6263]], "relaxed_in": "r²SCAN", "before_relaxation": {"source": "a calculated one from the Open Quantum Materials Database", "space_group": "I-4", "cell": {"a": 5.731, "c": 8.976}, "sites": [["Rb", "2a", 0, 0, 0], ["K", "2c", 0, 0.5, 0.25], ["Mo", "2b", 0, 0, 0.5], ["Mo", "2d", 0, 0.5, 0.75], ["N", "8g", 0.0924, 0.2477, 0.6268]]}}, "notes_on_the_results": {"notes": ["DFT reaches this structure both by itself and after a learned potential has taken the relaxation's first steps. No distortion of lower symmetry was looked for, except any that an order of spins or orbitals brings, so the crystal may be unstable against one.", "Through its 4 N, each Mo shares corners with 4 Mo (Mo–N–Mo 150°). That count leaves out Rb and K.", "No lower state came from starting with parallel or opposed spins."]}, "run_times": {"relaxation_and_ground_state": ["The learned potential PET-MAD, first guess at the structure, which DFT may not use (8 atoms): 13 s on 4 vCPUs (AMD EPYC).", "r²SCAN single point, 9 runs (8 atoms): from 10 s (6×6×6 k-mesh, light settings) to 25 s (576 k-points) on 4 vCPUs (Intel Xeon), summing to 2.6 min.", "r²SCAN single point, 4 runs (16 atoms, spin-polarised, light settings): from 20 s to 30 s (both of those: 108 k-points) on 16 vCPUs (Intel Xeon), summing to 95 s.", "r²SCAN relaxation (8 atoms, 7×7×7 k-mesh, 5 steps): 18 s on 16 vCPUs (Intel Xeon).", "r²SCAN relaxation (8 atoms, 5×5×5 k-mesh, 4 steps): 16 s on 4 vCPUs (Intel Xeon).", "r²SCAN single point with band energies (8 atoms, 300 k-points, bands at 209 k-points): 12 s on 16 vCPUs (Intel Xeon).", "Together these used 46 vCPU-minutes."]}}